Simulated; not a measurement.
{"formula": "Ga2Te5", "space_group": "Cmc2_1", "property": "point defect", "of": {"defect": "As on Te's site", "site": ["Te", "4a", 0, 0.239, 0.2692]}, "method": {"name": "r²SCAN+rVV10 supercell at one k-point, searched from several starting structures in PBEsol, corrected for its size, and set against HSE06's band edges", "program": "VASP 6.6.1, with our DFT code for the band edges and the permittivity, and pydefect 0.10.1 for the correction", "known_error": "Twenty-four acceptors' levels were 0.26 eV from measured ones on average, and mostly too deep; formation energies were 0.5 eV off for Schottky and Frenkel pairs, nearly all in halides, and a like calculation of neutral oxygen vacancies was 0.8 eV off."}, "notes": ["Charges from +1 to −1 were calculated, in a supercell of 56 atoms whose images lie 10.2 Å apart. There, at one mean-value k-point, away from Γ, VASP relaxed eleven defect structures with PBEsol, and then, with r²SCAN+rVV10, the best at each charge that the defect held. A relaxation stops, often at its first step in the second functional, once it is predicted to gain under 4 meV more in the first or 8 meV in the second, and that gain is counted. One that runs out of steps may have up to 50 meV left. The size correction (after Kumagai and Oba) uses a static permittivity of 13 to 92 by axis. Of three sites it is on the one that is lowest at a charge of −1, by 0.01 and 0.11 eV in PBEsol. Its other charges were started only there, and on another site its levels may differ. Of the five sites that Te has, only three were calculated.", "Only the nearest neighbours are listed, so longer bonds may be left out.", "The remaining notes are on the crystal's structure and ground state.", "Without spin–orbit coupling, a narrow gap in r²SCAN+rVV10 of a compound of Sb, Te, Hg or Tl can be too wide as well as too narrow."], "caution": "Some of these results are doubtful; see the notes after them.", "values": {"host_band_gap_eV": 1.24, "stable_charges": [0, -1], "transition_levels": [{"charges": "0/-1", "above_valence_band_eV": 0.01, "below_conduction_band_eV": 1.23, "kind": "shallow acceptor"}], "formation_energy_with_fermi_level_at_valence_band_top_eV": {"+1": 0.98, "0": 0.97, "-1": 0.98}, "formation_energy_with_fermi_level_in_mid_gap_eV": 0.36, "growth_for_these_energies": {"favours_the_defect": "most", "chemical_potentials_from_elements_at_0_K_eV": {"As": 0.0, "Te": -0.03}, "in_equilibrium_with": ["elemental As", "solid Ga₂Te₃ from the Materials Project"]}}, "structure": {"cell": {"a": 4.163, "b": 16.073, "c": 13.551}, "sites": [["Ga", "4a", 0, 0.0042, 0], ["Ga", "4a", 0, 0.3868, 0.343], ["Te", "4a", 0, 0.014, 0.802], ["Te", "4a", 0, 0.1442, 0.5707], ["Te", "4a", 0, 0.239, 0.2692], ["Te", "4a", 0, 0.3083, 0.9193], ["Te", "4a", 0, 0.3969, 0.5416]], "relaxed_in": "r²SCAN+rVV10", "starting_structure": "a guess, made by putting other elements into another crystal's structure, and relaxing or resizing it with learned potentials"}, "ground_state": {"method": "r²SCAN+rVV10", "program": "our DFT code", "energy_above_hull_meV_per_atom": 8, "magnetic_order": "none"}, "notes_on_the_results": {"notes": ["Aligned by the mean electrostatic potential, HSE06's valence-band top lies 0.12 eV below r²SCAN+rVV10's, and its conduction-band bottom 0.18 eV above r²SCAN+rVV10's, whose gap is 0.94 eV with the supercell's settings. These values leave out spin–orbit coupling, which narrows the ground state's gap by 0.06 eV. Unless it is said below, a deep level stays put while those edges move, so its depth changes by that edge's shift.", "The level (0/−1) is shallow: no deeper state of its hole was found by a search that began in PBEsol, and a hydrogen-like model with a calculated band mass of 0.5 free-electron masses binds it by roughly 0.011 eV. No positive state was found to be stable in the gap (though +1 misses by only 0.01 eV).", "At a charge of −1, it has 1 Ga at 2.43 Å and 2 Te at 2.70 Å, where Te had 1 Ga at 2.58 Å and 2 Te at 3.01 Å.", "At a charge of +1 it or the atoms near it can rearrange, but the best such structure that was found misses being stable by 0.01 eV where it comes nearest: it has 1 Ga at 2.45 Å and 2 Te at 2.74 to 2.77 Å, where Te had 1 Ga at 2.58 Å and 2 Te at 3.01 Å (of which 1 Te is now 3.79 Å away), and lies 0.8 Å off the site.", "At a charge of +1 at least one starting structure didn't settle, or rearranged the whole cell, and is left out.", "With the Fermi level less than 0.26 eV below the conduction-band bottom its energy is below zero, so it would form until it had pushed the Fermi level back.", "The remaining notes are on the crystal's structure and ground state.", "The crystal lies 8 meV per atom above another structure of this formula, one from the Materials Project in space group I4/m."]}, "run_times": {"this_property": ["Our DFT code, r²SCAN single point, 2 runs (14 atoms): 18 s (24 k-points) and 36 s (96 k-points) on 4 vCPUs (AMD EPYC).", "Our DFT code, r²SCAN single point with band energies, 2 runs (14 atoms, 24 k-points): 16 s (bands at 34 k-points) and 19 s (bands at 52 k-points) on 16 vCPUs (AMD EPYC).", "Our DFT code, HSE06 single point with band energies (14 atoms, 40 k-points, bands at 5 k-points): 3.9 min on 32 vCPUs (AMD EPYC).", "Our DFT code, r²SCAN single point with band energies (14 atoms, 81 k-points, bands at 4 k-points): 33 s on 4 vCPUs (AMD EPYC).", "Our DFT code, r²SCAN DFPT Γ-point phonons, permittivity and Born charges with their ground state (14 atoms, 81 k-points, 144-point k-mesh for the density and further k-points of its own for the field's response): 4.2 min on 16 vCPUs (AMD EPYC).", "pydefect, finite-size charge corrections, 10 runs: 2 to 4 s each on 4 vCPUs, summing to 34 s.", "Its runs, timed or not, include those on the perfect crystal, and any on an element, but not those behind its hull of competing phases."]}}